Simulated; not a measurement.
{"formula": "CaPb2SnS4", "space_group": "P2/m", "property": "refractive index and optical absorption", "method": {"name": "r²SCAN+rVV10 by independent particles, moved to HSE06's gap, without excitons, local fields, phonons or spin–orbit coupling", "program": "dft", "known_error": "In our test on PbTe, whose gap spin–orbit coupling nearly closes, this method falsely made it a solar cell of 28% efficiency."}, "notes": ["If p, d or f levels of Pb form a band edge, spin–orbit coupling mixes them, which can shrink the spread between polarisations.", "The remaining notes are on the crystal's structure and ground state.", "Without spin–orbit coupling, the gap in r²SCAN+rVV10 of a compound of Pb, Bi or Po can be far wider than the real one, as it is in PbTe and Bi₂Te₃.", "With spin–orbit coupling a gap in r²SCAN+rVV10 is usually too narrow, so it needn't be nearer the real one than the gap without."], "caution": "Some of these results are doubtful; see the notes after them.", "structure": {"cell": {"a": 7.165, "b": 4.122, "c": 7.165, "beta": 109.32}, "sites": [["Ca", "1a", 0, 0, 0], ["Pb", "1f", 0, 0.5, 0.5], ["Pb", "1g", 0.5, 0, 0.5], ["Sn", "1e", 0.5, 0.5, 0], ["S", "2m", 0.2502, 0, 0.7618], ["S", "2n", 0.2422, 0.5, 0.2359]], "relaxed_in": "r²SCAN+rVV10", "starting_structure": "a calculated one from the Alexandria database"}, "values": {"refractive_index_at_long_wavelengths": 3.59, "electronic_permittivity": 12.9, "refractive_index_at_589_nm": 4.11, "refractive_index_at_589_nm_by_polarisation": {"along b": 4.08, "at 51° from c": 4.16, "at 32° from a": 4.09}, "birefringence_at_long_wavelengths": 0.105, "birefringence_at_589_nm": 0.078, "abbe_number": null, "onset_of_direct_absorption_at_1_per_μm_eV": 0.66, "onset_above_band_gap_eV": 0.24, "onset_of_direct_absorption_at_10_per_μm_eV": 1.75, "direct_absorption_at_589_nm_per_μm": 22, "efficiency_of_an_ideal_solar_cell_0.5_μm_thick_by_direct_absorption_percent": 9.7}, "ground_state": {"method": "r²SCAN+rVV10", "program": "dft", "energy_above_hull_meV_per_atom": 37, "magnetic_order": "none"}, "notes_on_the_results": {"notes": ["Spin–orbit coupling takes much of HSE06's gap, so this spectrum, which lacks it, may be far from the real one.", "Every transition is moved up by 0.20 eV, which makes the least direct gap 0.48 eV, as in HSE06. The band gap in HSE06 is 0.42 eV, and without phonons nothing is absorbed between the two.", "The transition across r²SCAN+rVV10's least direct gap, at Γ, is allowed: its Kane energy 2|p|²/m is 1.38 eV, as a mean over polarisations.", "Some polarisation reaches 1 per μm at 0.55 eV, and at 0.83 eV all of them do, a spread of 0.28 eV. The first polarisation lies at 48° from a and the last at 33° from c, 86° apart.", "Up to 7 eV, the mean ε₂, smoothed by 0.1 eV, has peaks of 12 at 2.9 eV and 16 at 4.1 eV.", "Light of 589 nm lies above the direct gap, so the index there is the real part of a complex one, which we haven't tested and which can change fast with the wavelength. The mean index doesn't rise from 656 nm to 486, where it is 4.06 and 3.83, so it has no Abbe number.", "Sunlight (AM1.5G) offers 66.8 mA/cm² above the band gap of 0.42 eV, of which a film 500 nm thick on a mirror, with no reflection at its front, absorbs 60.7 by direct transitions. With only the radiative loss of a perfect absorber with that gap, a film's efficiency would be 9.7%.", "Spin–orbit coupling, which is left out, narrows the least direct gap by 0.36 eV, and may move the onsets by as much. A solar cell's efficiency could be far from this one.", "Spin–orbit coupling may invert these bands, which would make this spectrum's edge false.", "The onsets share the error of HSE06's gap. In our tests on 27 semiconductors to which it gave under 1 eV, HSE06 missed the measured gap by 0.2 eV on average."]}, "run_times": {"this_property": ["HSE06 single point with band energies, 2 runs (8 atoms, 80 k-points): 21 s (bands at 2 k-points) and 24 s (bands at 5 k-points) on 16 vCPUs (Intel Xeon).", "r²SCAN+rVV10 single point with independent-particle optics (8 atoms, 144 k-points, 72-point k-mesh for the optics, 80 bands, k·p interpolation between the k-points): 55 s on 4 vCPUs (Intel Xeon).", "r²SCAN+rVV10 single point with independent-particle optics (8 atoms, 144 k-points, 1 k-point for the optics, 16 empty bands): 29 s on 4 vCPUs (Intel Xeon).", "Together these used 18 vCPU-minutes."]}}